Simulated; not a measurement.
{"step": "SiH4* → SiH3* + H*", "covered_by": "hfac*, 3 in the cell, or 1.9 a nm²", "abbreviations": {"hfac": "hexafluoroacetylacetonate, C5HO2F6"}, "face": "Ir(111)", "about": "Part of a network of reactions for the thermal atomic layer deposition of Ir on itself. The slab was cut from the crystal at rev-vdW-DF2's lattice (a = 3.859 Å), and is 11.1 Å thick, with its lowest 67% of atoms held. In rev-vdW-DF2's tests of this slab with Cl, CO and an adatom, a finer k-mesh than the energies' moved an energy of adsorption by up to 0.02 eV (1.0%), a wider cell (where the site was the same) by 0.05 eV (2.3%), and more held layers by 0.06 eV (2.9%), where the percentages are of those energies' mean size.", "method": "Plane-wave PAW DFT in our DFT code. rev-vdW-DF2 made the structures and vibrations, from starts that learned potentials proposed, and r²SCAN+rVV10, optB88-vdW and RPBE are single points on those structures. optB88-vdW is close kin to rev-vdW-DF2, so their agreement shows little. RPBE has no dispersion, so it binds large fragments too weakly, to the slab and to each other. A star marks what is adsorbed. Energies are electronic, with no zero-point energy unless they say so. PET-MAD ran with D3 dispersion. The slab is Ir150, with its lowest 100 atoms held, in a cell of 1.61 nm² by 30 Å, with a dipole correction. Its k-mesh is 2×2 shifted for structures and 3×3 shifted for energies, which are extrapolated from a Gaussian smearing of 0.2 eV. Each energy had a search for lower electronic states. rev-vdW-DF2's also tested for a magnet, and the other methods have spin only where it found one. In a bond or a structure the slab's atoms are marked (s) and the layer's (l), and z is from the slab's highest atom under the layer alone. Atoms count as bonded within 1.22 times the sum of their covalent radii plus 0.1 Å, and hollows of different stacking aren't told apart. Wavenumbers are with the slab held still, so by the reduced mass the stretch of a bond to one of its atoms is too low, by up to about half where that atom is much the lighter. The layer is held still too, so the stretch of a heavy atom's bond to one of its light atoms can be several times too low. The layer's copies are spectators, and whatever the equation names is added to them. Every structure has that same count, which stay whole on the slab but are arranged anew, and its energy is taken against the layer alone, as its own search arranged it, which needn't be the lowest way. What is added can squeeze the spectators into the rest of a small cell, which can cost more than on a wide face at this coverage. Only a metal atom that is added, bare or in a complex, may bond to spectators, and not if one of its ligands is their like. Any other bond to one counts as another species, and so as another step. Whether such a layer would form, or last at a process's temperature, isn't tested here. Each reactant and product is at its lowest found, in a cell of its own with the whole layer. But SiH4* was sought by landing the free molecule, so a lower form may lie behind a barrier. A path may pass through such a form, and the values still count from the given one.", "the_layer_alone_in_rev-vdW-DF2": {"copies_by_their_bonds": {"C to 1 Ir (×2); O to 1 Ir (×2)": 3}}, "search": "The learned potential PET-MAD began 36 scans and 80 guesses with the bonds half made, and refined the lowest.", "known_errors": ["Against 15 barriers of small molecules on Ru, Rh, Ir and NiAl, derived from measurements (three are those of functionals that match molecular beams, one of them RPBE), the mean absolute error was 0.41 eV (46% of the mean size) in rev-vdW-DF2, 0.50 (55%) in r²SCAN+rVV10, 0.35 (39%) in optB88-vdW and 0.16 (18%) in RPBE. On average rev-vdW-DF2 put the 7 from the gas 0.56 eV (77%) too low, the 5 splittings on the surface 0.29 eV (31%) too low and the 3 recombinations 0.28 eV (22%) too high. In rev-vdW-DF2, 29 differences between them of over 0.2 eV (0.87 on average) were 58% off, and 86% had the right sign. So rev-vdW-DF2 missed our pass mark (0.2 eV and 25%, with differences under 50% off and 85% right in sign). RPBE met it. Trends between faces are barely tested. No measured case had a halogen, a precursor or a large ligand, or was on Mo or a silicide.", "That check is of clean faces. Among spectators only two values were checked, water's binding among O on Ru and CO's barrier to burning among O on Rh (with 0.44 of a layer, against the measured 0.5), and the mean absolute error was 0.18 eV (20% of the mean size) in rev-vdW-DF2, 0.33 (37%) in r²SCAN+rVV10, 0.18 (21%) in optB88-vdW and 0.27 (30%) in RPBE. These are too few for a pass.", "A lower arrangement may exist. A fragment that is no step's reactant has seldom had such a start.", "Of 161 random states and tops on covered faces, a search twice as long from another seed found one lower by over 0.1 eV for 29 (18%), by 1.12 eV at most, and only a higher one for 25. It found one for 1 of the 2 that had none.", "In 14 random cases with no spin in the narrower cells, VASP's r²SCAN+rVV10 gave the saddles' heights over their two ends within 0.008 eV of this program's on average (1.0% of their mean size), and 0.04 eV at worst."], "outcome": "Its barrier is unknown, which doesn't show that the step is slow. The search with the potential found no path from these reactants to these products. That may mean that the layer leaves it no room or reacts with it, or only that the search failed.", "reaction_energy_eV": {"covered": {"rev-vdW-DF2": -1.78, "r²SCAN+rVV10": -2.23, "optB88-vdW": -1.57, "RPBE": -1.09, "range": "1.14 eV, 68% of their mean size (0.66 eV without RPBE)", "signs": "agree"}}, "doubts": ["Some of these results are doubtful; see the notes after them."], "notes_on_the_results": {"doubts": ["On PET-MAD 34 of 56 starts of SiH4* broke up, so it may split where it reaches the slab, as most of those starts put it in a ready hole in the layer. Its state is only the lowest that stayed whole.", "In rev-vdW-DF2 3 of 5 starts of SiH3* didn't stay as they were. The lowest of those became SiH* + 2 H*, 0.97 eV below the given state, which may be short-lived."]}, "run_times": ["a search for a fragment's layers with the learned potential PET-MAD (234 atoms): 5,997 s on 16 vCPUs (AMD EPYC).", "anneals by molecular dynamics, and relaxations with a learned potential, and not DFT (192 atoms): 169 s on one shared H100.", "relaxations with a learned potential, and not DFT (192 atoms): 3 s on one shared H100.", "rev-vdW-DF2 relaxation of a slab in our DFT code, 4 runs (192 atoms): 476 to 725 s each on 16 vCPUs (AMD EPYC).", "a run of our DFT code that needed more memory (192 atoms): 425 s on 16 vCPUs (AMD EPYC).", "a run of our DFT code that needed more memory (192 atoms): 1,212 s on 32 vCPUs (AMD EPYC).", "rev-vdW-DF2 single point on a slab in our DFT code, with a search for lower electronic states (192 atoms): 1,584 s on 60 vCPUs (Intel Xeon).", "a search for a fragment's poses with the learned potential PET-MAD (155 atoms): 454 s on 16 vCPUs (AMD EPYC).", "a search for a fragment's poses among spectators with the learned potential PET-MAD (197 atoms): 896 s on 16 vCPUs (AMD EPYC).", "a search for a step's saddles with the learned potential PET-MAD (197 atoms): 2,943 s on 16 vCPUs (AMD EPYC)."]}